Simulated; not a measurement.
{"subject": "Segregation of P in place of Al to the metastable form of the coincidence interface of RuAl(110) with O-terminated α-quartz SiO2(0001)", "series": ["Guests in place of Al at the metastable form of the coincidence interface of RuAl(110) with O-terminated α-quartz SiO2(0001), in which the guest changes", "P in place of Al at the interfaces of RuAl (CsCl type), in which the other material or the faces that meet changes"], "method": "Plane-wave PAW r²SCAN, at a cutoff of 540 eV, with no spin–orbit coupling, zero-point energy or entropy. The periodic cell has 234 sites and one guest for every 1.26 nm² of the interface, 8.4 Å from its images. Its size is fixed, and its second interface, whose atoms are held, is 13.8 Å away across the RuAl. The learned potential PET-MAD proposed forms at the interface from 73 starts. r²SCAN relaxed 6 of those forms, mostly the likeliest to be lowest. The perfect crystal, in a cell of 128 sites, was searched likewise. Throughout, the perfect crystal included, the guest replaces one Al atom. It may prefer another sort of site, which isn't compared here. A guest beside a vacancy wasn't tried, and a large one may lie lower there. Nor was it tried on the sites of the SiO2 or inside that, where it may lie lower. Relaxations ran to 0.015 eV/Å, looser than the program's default, on 3 k-points with a Gaussian smearing of 0.25 eV. Each energy is a single point on 19 k-points, at a smearing of 0.15 eV, with a search for lower electronic states, extrapolated to no smearing. In those the program solves a few k-points and interpolates to the rest, which isn't its default, and the search's trials take a coarser mesh. The other cells' meshes are about as dense. The other methods are such single points on r²SCAN's lowest structures, scaled to their own volume of RuAl: PBEsol (510 eV, lengths × 0.9975) and RPBE (510 eV, lengths × 1.0131). Neighbours are an element's atoms up to 1.25 times as far as its nearest. A segregation energy is a form's energy less that of the guest's lowest form in the perfect crystal, so a negative one means that the interface binds it. Whether the guest would dissolve or precipitate isn't tested.", "known_errors": "In our tests on 6 cases at interfaces, twice the area moved the lowest segregation energy by 0.04 eV on average (8% of the mean size, and at most 0.11 eV), and the change in the work of separation by 0.07 eV on average (8% of the mean size, and at most 0.18 eV). Harder searches on other potentials found a form over 0.05 eV lower, in the bulk or at the interface, in none of 20 random cases, and on the faces in 4 of 20. None of those tests had a compound wire or SiO2. ", "lab_check": "Too few measurements could be compared to pass or fail our segregation energies at interfaces. Against the only one, a loosely measured enthalpy at Al's interface with Al₂O₃, r²SCAN bound the guest too weakly, by 57% of the measured size.", "clean_interface": {"method": "r²SCAN", "surface_cells_of_wire_and_partner": [10, 6], "angle_between_their_shortest_lattice_vectors_deg": 0.0, "wire_strain_percent": 0, "partner_principal_strains_percent": [1.1, -1.0], "wire_thickness_A": 13.8, "partner_thickness_A": 10.8, "wire_atoms_in_a_full_layer": 20, "wire_atoms_added_at_the_interface": 12, "wires_outer_layers": [{"atoms": 12, "spacing_from_the_partners_first_layer_A": 1.1}], "pairs_across_the_interface": {"Al-O": {"shortest_A": 1.73, "within_2.24_A": {"pairs_per_nm2": 11.9, "mean_A": 1.87}}, "Al-Si": {"shortest_A": 2.62, "within_2.78_A": {"pairs_per_nm2": 0.8, "mean_A": 2.62}}, "Ru-O": {"shortest_A": 2.02, "within_2.54_A": {"pairs_per_nm2": 5.6, "mean_A": 2.19}}, "Ru-Si": {"shortest_A": 2.67, "within_3.08_A": {"pairs_per_nm2": 1.6, "mean_A": 2.83}}}, "work_of_separation_J_m2": 5.75, "parted_face": "The faces keep the interface's own arrangement or number of atoms, so they aren't both perfect.", "work_of_adhesion_against_a_perfect_face_J_m2": 5.1, "work_of_parting_one_layer_within_the_wire_J_m2": 2.83, "bonds_that_the_partners_bare_face_formed_A": {"O-O": [1.45, 1.61, 1.61, 1.62, 1.62]}, "partner": "Every layer of it has distorted, by 0.16 to 1.11 Å.", "doubts": ["Some of these results are doubtful; see the notes after them."], "found_by": "learned potentials' searches over translations and the number of the wire's formula units, with the lowest forms relaxed in r²SCAN. The orientation and termination were chosen, and the interface was kept sharp.", "antisites": "The clean interface already has Ru on sites of the crystal's Al (0.5 to 2.6 Å from the plane). Sites here are named by their atoms in the clean cell. So a guest or vacancy in such an atom's place is really on the other sublattice, and its binding includes that antisite's removal, while the other element in its place restores the crystal's order.", "notes_on_the_results": {"doubts": ["It has an electronic state 0.21 eV a cell below the one in which it was relaxed."]}}, "doubts": ["Some of these results are doubtful; see the notes after them."], "in_the_perfect_crystal": [{"form": "in place of Al", "r²SCAN": {"site_without_the_guest": {"neighbours": "8 Ru at a mean 2.58 Å and 6 Al at a mean 2.98 Å", "Voronoi_volume_A3": 13.3}, "guest_to_neighbours_A": {"Ru": [2.48, 2.48, 2.48, 2.48, 2.48, 2.48, 2.48, 2.48], "Al": [3.07, 3.07, 3.07, 3.07, 3.07, 3.07]}, "guest_Voronoi_volume_A3": 12.3, "largest_move_of_the_host_A": 0.1, "guest_Bader_charge_e": -0.27}}], "at_the_interface": [{"form": "in place of Al, 3.0 Å from the plane (the tightest site)", "such_places_per_nm2": 0.79, "r²SCAN": {"site_without_the_guest": {"neighbours": "8 Ru at a mean 2.52 Å and 4 Al at a mean 2.95 Å", "Voronoi_volume_A3": 12.6}, "guest_to_neighbours_A": {"Ru": [2.26, 2.28, 2.31, 2.39, 2.42, 2.48, 2.56], "Al": [2.73, 3.04, 3.18, 3.2]}, "guest_Voronoi_volume_A3": 11.6, "largest_move_of_the_host_A": 0.27, "guest_Bader_charge_e": -0.21, "segregation_energy_eV": -0.46}}, {"form": "in place of Al, 2.8 Å from the plane", "such_places_per_nm2": 0.79, "r²SCAN": {"site_without_the_guest": {"neighbours": "6 Ru at a mean 2.56 Å, 6 Al at a mean 2.93 Å and 1 O at a mean 3.29 Å", "Voronoi_volume_A3": 14.6}, "guest_to_neighbours_A": {"Ru": [2.32, 2.32, 2.42, 2.42, 2.48, 2.51], "Al": [2.82, 2.96, 2.98, 2.99, 3.08, 3.3]}, "guest_Voronoi_volume_A3": 13.5, "largest_move_of_the_host_A": 0.21, "guest_Bader_charge_e": -0.38, "segregation_energy_eV": -0.11}}, {"form": "in place of Al, 2.7 Å from the plane", "such_places_per_nm2": 0.79, "r²SCAN": {"site_without_the_guest": {"neighbours": "7 Ru at a mean 2.61 Å, 5 Al at a mean 2.96 Å and 1 O at a mean 3.22 Å", "Voronoi_volume_A3": 15.1}, "guest_to_neighbours_A": {"Ru": [2.33, 2.39, 2.42, 2.46, 2.48, 2.48], "Al": [2.77, 3.01, 3.01, 3.05, 3.11]}, "guest_Voronoi_volume_A3": 13.9, "largest_move_of_the_host_A": 0.16, "guest_Bader_charge_e": -0.36, "segregation_energy_eV": -0.08}}, {"form": "in place of Al, 2.6 Å from the plane (the roomiest site)", "such_places_per_nm2": 0.79, "r²SCAN": {"site_without_the_guest": {"neighbours": "6 Ru at a mean 2.59 Å and 5 Al at a mean 2.98 Å", "Voronoi_volume_A3": 17.2}, "guest_to_neighbours_A": {"Ru": [2.36, 2.36, 2.42, 2.47, 2.5, 2.52], "Al": [2.81, 3.01, 3.03, 3.06, 3.22]}, "guest_Voronoi_volume_A3": 15.6, "largest_move_of_the_host_A": 0.17, "guest_Bader_charge_e": -0.35, "segregation_energy_eV": -0.06}}, {"form": "in place of Al, 2.8 Å from the plane", "such_places_per_nm2": 0.79, "r²SCAN": {"site_without_the_guest": {"neighbours": "6 Ru at a mean 2.55 Å, 6 Al at a mean 2.87 Å and 1 O at a mean 3.21 Å", "Voronoi_volume_A3": 13.9}, "guest_to_neighbours_A": {"Ru": [2.31, 2.32, 2.42, 2.43, 2.45, 2.63], "Al": [2.69, 2.73, 2.96, 3.0, 3.06, 3.15]}, "guest_Voronoi_volume_A3": 12.8, "largest_move_of_the_host_A": 0.16, "guest_Bader_charge_e": -0.52, "segregation_energy_eV": -0.03}}, {"form": "in place of Al, 2.6 Å from the plane", "such_places_per_nm2": 0.79, "r²SCAN": {"site_without_the_guest": {"neighbours": "10 Ru at a mean 2.67 Å and 4 Al at a mean 3.22 Å", "Voronoi_volume_A3": 14.4}, "guest_to_neighbours_A": {"Ru": [2.32, 2.35, 2.37, 2.42, 2.52, 2.67, 2.7], "Al": [2.95, 3.01, 3.23]}, "guest_Voronoi_volume_A3": 13.3, "largest_move_of_the_host_A": 0.28, "guest_Bader_charge_e": -0.2, "segregation_energy_eV": 0.24}}], "lowest_form": {"segregation_energy_eV": {"r²SCAN": -0.46, "PBEsol": -0.43, "RPBE": -0.51}, "agreement": "The methods agree on the sign. In r²SCAN, PBEsol and RPBE the interface binds the guest. They span 0.08 eV, or 16% of the largest."}, "cohesion": {"method": "The cell is parted between its two materials by 13 Å of vacuum, with a dipole correction, and relaxed. The change in the work of separation is the guest's energy on the faces less that in its lowest form at the interface (Rice and Wang's measure), so a positive one strengthens it and a negative one embrittles it. This is ideal brittle parting, with no plasticity, and it matters only as far as the guest gathers there. r²SCAN relaxed 6 of the potential's forms on the faces. The two materials stay joined at the cell's second interface.", "lab_check": "This sort missed its lab check, of the sign of a guest's effect on adhesion. With the guest in the lowest form that counted on either face, r²SCAN (in some cases r²SCAN+rVV10) had the right sign in 12 of 13 cases where it lowers a measured adhesion, and in 6 of 11 where it raises one (3 of 11 before we found values on oxides' faces unsound, and stopped counting them). With the guest kept on the wire's face those were 9 of 13 and 9 of 11. Most of the measurements are loose, and a bare face can be far more reactive than a real one.", "doubts": ["The bare oxygen-rich face is far more reactive than a real one, and the lowest way of pairing its oxygens wasn't searched for.", "Some of these results are doubtful; see the notes after them."], "with_the_guest_on_the_face_of_the_wire": {"form": "in place of Al, 0.4 Å beneath the outermost plane of the face of RuAl, though open to the vacuum", "r²SCAN": {"site_without_the_guest": {"neighbours": "2 Ru at a mean 2.38 Å and 3 Al at a mean 2.93 Å"}, "guest_to_neighbours_A": {"Ru": [2.2, 2.22], "Al": [2.75, 2.77, 3.26]}, "largest_move_of_the_host_A": 0.12, "guest_Bader_charge_e": -0.43, "change_in_work_function_eV": 0.06, "segregation_energy_eV": -0.81}, "change_in_work_of_separation_eV_per_guest": {"r²SCAN": -0.35, "PBEsol": -0.06, "RPBE": -0.33}, "at_this_coverage": {"r²SCAN": {"J_m2": -0.04, "percent_of_the_clean_work": -0.8}}, "agreement": "The methods agree on the sign. In r²SCAN, PBEsol and RPBE it lowers the work of this parting, which may not be the easiest. They span 0.29 eV, or 83% of the largest."}, "with_the_guest_on_the_face_of_the_other_material": "No value is given. That parting may be the easier one.", "notes_on_the_results": {"doubts": ["In r²SCAN, PBEsol and RPBE, on the faces, the cell without the guest is magnetic, and the guest can change its moments.", "The clean RuAl parts more easily within itself, so this isn't where the joint would break, and its own atoms may also gain by staying on the other face.", "So its faces are metastable, and the value of a guest that disturbs them is unsure by up to about 2.1 eV."]}}, "structure": {"about": "The lowest form at the interface, relaxed in r²SCAN, in Å, from the guest outwards. The interface is normal to z.", "cell": [[0.0, 8.436, 0.0], [-14.914, 0.0, 0.0], [-0.378, -0.368, 24.604]], "atoms": "P 0.00 0.00 0.00; Ru 1.03 -0.19 2.00; Ru -1.45 -0.20 -1.74; Ru 1.49 -0.18 -1.75; Ru -1.47 1.85 0.31; Ru 1.46 1.89 0.39; Ru -1.22 -2.14 0.33; Ru -1.38 -0.17 2.15; Al 0.03 1.98 -1.88; Ru 1.78 -2.20 0.31; Al 0.10 -2.34 -1.94; Al 3.17 -0.03 0.25; Al -3.18 -0.19 0.33; Al -0.01 2.79 2.28; Al 0.73 -2.71 2.52; Al 0.01 -0.17 -3.94; Al -2.99 1.93 -1.80; Al 3.03 1.92 -1.78; Al -2.95 -2.28 -1.80; Ru 0.08 -4.20 0.30; Ru -3.02 -2.22 2.01; Al 3.02 -2.27 -1.96; O 1.03 -1.54 3.86; O 2.68 0.33 3.33; Ru -2.93 2.01 2.44; Al 3.10 1.82 2.41; O -2.47 0.48 3.72; Ru -1.48 1.94 -3.92; Ru 1.52 1.93 -3.91; Ru -1.45 4.04 -1.76; O -1.16 2.63 3.68; Ru 1.55 4.02 -1.80; Ru -1.48 -2.29 -3.91; Ru -4.46 -0.21 -1.80; Ru 1.52 -2.28 -3.99; Ru 4.52 -0.18 -1.83; Ru -4.48 1.93 0.43; Al -2.96 -0.18 -3.92; Ru 4.33 -2.31 0.31; Al -2.73 4.09 0.41; Al 2.97 3.93 0.32; Al 3.01 -0.17 -3.93; Si 1.88 -0.36 4.58; Ru 4.65 1.97 0.44; Ru -4.70 -2.36 0.32; O 0.89 0.72 5.26; O 0.54 -4.15 3.52; Al 0.03 4.04 -3.91; O -4.21 -1.46 3.69; Si -3.41 -0.45 4.65; O 3.35 2.93 3.71; Al 5.97 -0.30 0.30; Si -0.55 3.77 4.64; Al -6.01 -0.12 0.16; Ru -4.45 1.92 -3.90; Ru -1.49 -0.16 -6.04; Ru 1.52 -0.18 -6.04; Ru -4.32 3.89 2.29; Ru -4.43 4.08 -1.69; Ru 4.48 1.93 -3.95; Ru 4.46 4.04 -1.82; O -2.43 -1.18 5.72; Al 0.04 1.91 -6.06; Al -2.98 4.04 -3.90; Ru -4.44 -2.28 -3.94; Al 3.01 4.04 -3.97; Ru 4.51 -2.28 -3.96; Al -0.02 -2.27 -6.06; O -1.63 -3.58 5.14; O 2.86 -0.91 5.74; Al -5.96 1.93 -1.81; Al 5.97 1.94 -1.89; Al -5.72 -1.86 2.76; Al 5.98 -2.30 -1.79; Al -6.00 -2.28 -1.94; O 0.26 3.22 5.91; Si 0.74 1.78 6.46; Al -6.10 1.49 2.47; Al 5.86 -2.51 2.32; Al 2.97 1.94 -6.05; Al -2.98 1.94 -6.06; O 3.66 -3.27 5.05; O -4.45 0.49 5.44; Si -1.80 -2.51 6.36; Al -2.94 -2.29 -6.06; Al -5.94 -0.19 -3.93; Al 5.99 -0.17 -3.95; Al 3.03 -2.30 -6.10; Al -6.06 3.90 0.35; O 6.03 -1.47 3.70; Al 5.98 4.17 0.13; Si 4.40 3.88 4.43; Ru -1.44 4.03 -6.01; O -0.35 -2.27 7.02; O -6.60 -0.12 3.40; Ru 1.48 4.05 -6.05; Ru -4.43 -0.18 -6.05; Al 6.47 2.91 2.48; Ru 4.47 -0.17 -6.04; Si 3.35 -2.33 6.32; Ru 7.32 1.91 0.41; O -0.41 1.26 7.47; O -5.71 -3.48 3.61; Ru 7.44 -0.18 -1.82; Ru -7.34 -2.31 0.46; O 5.60 -4.15 3.33; O 2.16 1.99 7.20; O -2.92 2.05 6.91; Si -4.43 1.80 6.37; O 6.18 0.80 4.99; O -5.01 3.05 5.49; Al 0.00 -0.17 -8.10; Al -5.91 4.04 -3.88; O 2.19 -2.95 7.29; Al 5.97 4.03 -3.90; O 5.17 3.12 5.64; Si 7.03 -0.47 4.43; O -7.01 2.67 3.71; Si -1.87 1.59 8.07; Ru -4.45 4.05 -6.01; Ru -1.48 1.92 -8.17; Ru 4.50 4.03 -6.04; Si 0.79 -2.75 8.07; O -2.80 -3.07 7.51; Si -6.18 3.79 4.63; Ru 1.54 1.91 -8.25; Ru 1.48 -2.28 -8.18; Ru -7.42 4.03 -1.81; Ru -1.47 -2.28 -8.22; Al -5.91 1.93 -6.03; Si 5.76 1.76 6.24; Ru 7.49 1.93 -3.94; O 4.67 1.13 7.25; Al 3.02 -0.19 -8.16; Al -2.96 -0.19 -8.20; Al 5.99 1.92 -6.06; Ru 7.46 -2.30 -3.96; Al -5.95 -2.28 -6.06; Al 5.98 -2.28 -6.07; O 4.71 -2.12 7.16; Si 3.34 1.42 8.13; O -5.25 -2.43 6.93; O -2.32 0.22 8.79; Al 0.01 4.04 -8.19; O -7.18 -1.18 5.70; O 2.90 0.03 8.81; O 0.91 -1.60 9.20; Al -2.86 4.07 -8.04; O -5.37 1.50 7.66; Ru 4.44 1.95 -8.17; Al 2.93 4.06 -8.11; Ru -4.44 -2.31 -8.18; Si -4.25 -2.76 8.15; Ru 7.49 -0.18 -6.04; Ru -4.47 2.01 -8.30; Ru 4.54 -2.33 -8.25; O -1.77 2.80 9.14; O 0.37 -4.13 8.82; Si -6.81 -2.51 6.52; O -7.13 -3.86 5.67; Al -5.87 -0.18 -8.10; Al 5.92 -0.14 -8.08; Si 1.86 -0.52 9.93; O -4.22 -1.52 9.19; O 7.09 2.11 7.07; Ru 1.42 -0.09 -10.18; O 3.60 2.49 9.31; Ru -1.23 -0.23 -10.30; Al -0.05 2.21 -10.14; Ru 7.48 4.03 -5.98; Si 5.70 -2.57 8.35; Si -3.27 -0.43 9.92; Al 0.03 -2.55 -10.22; Si -0.72 3.76 9.90; O 0.99 0.68 10.55; Al 2.92 -2.13 -10.10; Al -2.83 1.65 -10.21; Al 6.04 4.01 -8.06; Al -6.04 4.09 -8.03; Si -6.85 1.66 8.27; Al -2.99 -2.12 -10.23; O -4.78 -4.06 8.94; O 7.23 -2.62 7.86; Al 3.09 1.83 -10.48; O 5.30 -4.04 8.87; O -1.47 -3.42 10.55; O 5.65 -1.50 9.56; Ru 4.57 -0.20 -10.25; Ru 1.71 4.02 -10.34; Ru -4.60 -0.17 -10.27; Ru -1.78 4.04 -10.36; Ru 7.53 1.90 -8.16; Ru 7.44 -2.23 -8.22; O -4.15 0.77 10.55; O -2.45 -1.12 11.12; O -0.04 2.94 11.11; O 2.67 -1.17 11.14; Si 4.36 3.73 9.99; O -7.39 0.28 8.91; Ru -4.46 3.90 -9.97; O 3.35 -3.60 10.57; Ru 4.52 4.01 -10.06; O 0.15 1.26 -11.67; Al 6.02 1.89 -10.05; O -0.28 -1.67 -11.79; Si 0.67 1.67 11.78; O -6.82 2.78 9.43; Al -5.87 -2.42 -10.18; Si 6.65 -0.36 10.10; Si -1.87 -2.47 11.80; O 5.71 0.75 10.80; Si -5.78 3.83 10.09; Al -6.14 1.91 -10.46; Al 5.90 -2.36 -10.52; O 2.50 -2.77 -11.73; O -2.69 2.39 -11.86; O -2.53 -2.88 -11.82; O 2.31 2.59 -11.97; Si 3.19 -2.55 11.80; Ru 7.44 -0.29 -10.05; O 4.81 1.82 -11.54; O -4.95 3.14 11.27; Si -4.37 1.73 11.82; O 5.27 3.25 11.24; O -5.09 1.37 -11.83; O -5.07 -1.78 -11.78; O 4.90 -1.82 -11.95; O -6.64 -3.40 10.73; Ru 7.46 4.05 -10.15; Si 5.58 1.85 11.95; O -7.26 -0.92 11.23; Si -6.75 -2.29 11.89; O 7.25 2.28 -11.65; O 7.49 -2.39 -11.52"}, "notes_on_the_results": {"doubts": ["The clean interface is only metastable. ", "In r²SCAN, at the interface, the final single point has forces of up to 0.27 eV/Å, so the form may lie somewhat lower.", "In r²SCAN and RPBE, at the interface, the cell without the guest is magnetic, which may be an artefact."]}, "run_times": ["relaxations with the learned potential PET-MAD, which propose the guest's sites, 3 runs (128 to 234 atoms): 49 to 781 s each on 16 vCPUs (AMD EPYC, Intel Xeon).", "r²SCAN relaxation, 2 runs (128 atoms): 144 to 159 s each on 8 vCPUs (AMD EPYC, Intel Xeon).", "r²SCAN single point, with a search for lower electronic states, in the DFT code (128 atoms): 33 s on one H100.", "r²SCAN single point, with a search for lower electronic states, in the DFT code (128 atoms): 397 s on 16 vCPUs (AMD EPYC).", "PBEsol stresses of the perfect crystal, for its lattice, in the DFT code (2 atoms): 5 s on 16 vCPUs (AMD EPYC).", "PBEsol single point, with a search for lower electronic states, in the DFT code (128 atoms): 84 s on 16 vCPUs (AMD EPYC).", "PBEsol single point, with a search for lower electronic states, in the DFT code, 6 runs (128 to 234 atoms): 25 to 147 s each on one H200.", "RPBE stresses of the perfect crystal, for its lattice, in the DFT code (2 atoms): 5 s on 16 vCPUs (AMD EPYC).", "RPBE single point, with a search for lower electronic states, in the DFT code (128 atoms): 175 s on 16 vCPUs (AMD EPYC).", "RPBE single point, with a search for lower electronic states, in the DFT code, 6 runs (128 to 234 atoms): 24 to 159 s each on one H200.", "r²SCAN relaxation, 8 runs (234 atoms): 380 to 633 s each on 16 vCPUs (AMD EPYC, Intel Xeon).", "r²SCAN single point, with a search for lower electronic states, in the DFT code, 11 runs (234 atoms): 132 to 316 s each on one H200.", "r²SCAN relaxation, 9 runs (234 atoms): 41 to 84 s each on one H200."]}